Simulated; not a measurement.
{"formula": "C4H6N6O5", "space_group": "P2_1", "property": "relaxed structure and formation energy", "method": {"name": "r²SCAN+rVV10", "program": "dft", "known_error": "On molecular and organic crystals with hydrogen in our tests, none with a Hubbard U, it put 14 formation energies 0.1 eV per atom below their measured enthalpies, and made volumes 5% too small, on average. Its competing phases and elements may have used any of our builds. Put on one zero, their energies agreed within 0.13 meV per atom in nine of ten, but about one magnetic run in fifty ended in another state."}, "notes": ["The hull is built from a list of measured and predicted phases of these elements, in the same method. Most of those were relaxed by a learned potential and then loosely by DFT, which in a few left the potential's cell as it was.", "The formation energy leaves out zero-point energy, which matters with so much hydrogen, and in our tests those of compounds rich in N–H bonds lay 0.06 to 0.19 eV per atom below their measured enthalpies.", "The cohesive energy is relative to free atoms, and not to free molecules.", "An organic compound can lie far above the hull and still keep, since its bonds change only over high barriers.", "The groups are judged by their atoms' distances, and leave out bonds to metals.", "A label such as C1 counts that element's sites, in the structure's order.", "The formation energy is relative to graphite, H₂ molecules, O₂ molecules and N₂ molecules.", "Our list of phases has no other structure of this formula, so none was compared.", "In a crystal of molecules, the gap in r²SCAN+rVV10 was typically 35 to 45% narrower than by G₀W₀ in our tests."], "values": {"formation_energy_eV_per_atom": -0.188, "energy_above_hull_meV_per_atom": 520, "cohesive_energy_eV_per_atom": 4.37, "band_gap_eV": 2.39, "gap_is_direct": true, "least_direct_gap_eV": 2.39, "density_g_per_cm3": 1.83, "volume_Å3_per_atom": 9.43, "magnetic_order": "none", "covalent_groups_of_non_metals_per_formula_unit": {"C4H6N6O5": 1}, "dimensions_of_bonding": 0, "is_polar": true, "nearest_neighbours_Å": {"H–N": 1.03, "C–H": 1.08, "C–O": 1.22, "O–N": 1.22, "C–N": 1.3, "N–N": 1.34}, "neighbours": {"C1": "3 N (1 at 1.30, 1 at 1.36 and 1 at 1.43 Å)", "C2": "2 H at 1.08 Å (110° apart) and 2 N at 1.44 and 1.46 Å (N–C–N 111°)", "C3": "1 O at 1.22 Å and 2 N at 1.37 and 1.39 Å", "C4": "3 H (1 at 1.08 and 2 at 1.09 Å) and 1 N at 1.45 Å", "H1, H2, H3, H5 and H6": "1 C at 1.08 to 1.09 Å", "H4": "1 N at 1.03 Å, facing 1 O at 1.75 Å (N–H···O 162°)", "O1, O2, O3 and O4": "1 N at 1.22 to 1.24 Å", "O5": "1 C at 1.22 Å", "N1": "1 C at 1.30 Å and 1 N at 1.35 Å (C–N–N 104°)", "N2": "3 C (1 at 1.36, 1 at 1.39 and 1 at 1.46 Å)", "N3": "2 O at 1.22 and 1.24 Å and 1 N at 1.34 Å", "N4": "1 N at 1.34 Å and 2 C at 1.44 and 1.45 Å", "N5": "2 O at 1.22 and 1.23 Å (125° apart) and 1 C at 1.43 Å", "N6": "1 H at 1.03 Å, 1 N at 1.35 Å and 1 C at 1.37 Å (N–N–C 113°)"}, "lowest_mixture_of_other_formulas": [{"formula": "C3H3O3N3", "space_group": "C2/c", "share_of_atoms": 0.667, "formation_energy_eV_per_atom": -0.711, "structure_is_from": "the Materials Project"}, {"formula": "NH4HCO3", "space_group": "Pccn", "share_of_atoms": 0.238, "formation_energy_eV_per_atom": -0.965, "structure_is_from": "the Materials Project"}, {"formula": "N2", "space_group": "P4_2/mnm", "share_of_atoms": 0.095, "formation_energy_eV_per_atom": -0.047, "structure_is_from": "the Materials Project"}], "energy_above_that_mixture_meV_per_atom": 520}, "measured": ["Measured at 173 K: a = 6.761 Å, b = 5.506 Å, c = 11.393 Å and β = 97.07° (New J. Chem., 2016; COD 7055518). The relaxed volume is 5.9% smaller. In the measured cell, the relaxed fractional coordinates put every atom within 0.25 Å of its measured place.", "Measured: volume 10.02 Å³/atom (173 K, diffraction)."], "structure": {"cell": {"a": 6.523, "b": 5.379, "c": 11.363, "beta": 96.71}, "sites": [["C", "2a", 0.029, 0, 0.1525], ["C", "2a", 0.0387, 0.8809, 0.7229], ["C", "2a", 0.2543, 0.7143, 0.8992], ["C", "2a", 0.3465, 0.994, 0.6125], ["H", "2a", 0.1191, 0.3637, 0.3184], ["H", "2a", 0.0695, 0.07, 0.753], ["H", "2a", 0.3055, 0.0797, 0.526], ["H", "2a", 0.3695, 0.4223, 0.0158], ["H", "2a", 0.3658, 0.1339, 0.6818], ["H", "2a", 0.4897, 0.8916, 0.6123], ["O", "2a", 0.0193, 0.4708, 0.6038], ["O", "2a", 0.2659, 0.577, 0.4991], ["O", "2a", 0.2866, 0.7163, 0.1905], ["O", "2a", 0.3455, 0.0999, 0.2461], ["O", "2a", 0.3862, 0.8768, 0.9063], ["N", "2a", 0.0765, 0.3614, 0.9264], ["N", "2a", 0.0673, 0.7176, 0.8259], ["N", "2a", 0.1554, 0.615, 0.5773], ["N", "2a", 0.185, 0.8257, 0.6407], ["N", "2a", 0.2349, 0.9332, 0.2003], ["N", "2a", 0.2515, 0.4905, 0.9564]], "relaxed_in": "r²SCAN+rVV10", "before_relaxation": {"source": "a measured one from the Crystallography Open Database", "space_group": "P2_1", "cell": {"a": 6.761, "b": 5.506, "c": 11.393, "beta": 97.07}, "sites": [["C", "2a", 0.0111, 0, 0.1524], ["C", "2a", 0.0585, 0.8711, 0.7242], ["C", "2a", 0.2658, 0.701, 0.9001], ["C", "2a", 0.3524, 0.9809, 0.612], ["H", "2a", 0.083, 0.3636, 0.3122], ["H", "2a", 0.089, 0.0366, 0.7579], ["H", "2a", 0.311, 0.0556, 0.534], ["H", "2a", 0.364, 0.4216, 0.0071], ["H", "2a", 0.368, 0.1166, 0.673], ["H", "2a", 0.472, 0.8846, 0.614], ["O", "2a", 0.0241, 0.4808, 0.5994], ["O", "2a", 0.2598, 0.5804, 0.4926], ["O", "2a", 0.264, 0.7288, 0.198], ["O", "2a", 0.317, 0.1069, 0.2447], ["O", "2a", 0.395, 0.855, 0.9049], ["N", "2a", 0.0839, 0.3601, 0.9265], ["N", "2a", 0.0846, 0.7077, 0.826], ["N", "2a", 0.1592, 0.617, 0.5733], ["N", "2a", 0.197, 0.8155, 0.6405], ["N", "2a", 0.2138, 0.9404, 0.2027], ["N", "2a", 0.2578, 0.4852, 0.957]]}}, "notes_on_the_results": {"notes": ["DFT reaches this structure both by itself and after a learned potential has taken the relaxation's first steps. No distortion of lower symmetry was looked for, except any that an order of spins or orbitals brings, so the crystal may be unstable against one.", "Its volume ends 6% smaller than in the measured structure from which it began. The calculation leaves out thermal and zero-point expansion.", "The strongest bonds, judged by their lengths, form separate C₄H₆O₅N₆ groups, and the shortest contact between those is H–O at 1.75 Å. Between atoms other than H it is O–N at 2.74 Å.", "No moments survive from a start with parallel spins.", "The band gap is direct, at the zone-boundary point k = (0.5, 0, 0). The conduction bands are as low at Γ, to within 0.01 eV. Here k is in the reciprocal axes of the conventional cell."]}, "run_times": {"relaxation_and_ground_state": ["The learned potential PET-MAD, first guess at the structure, which DFT may not use (42 atoms): 35 s on 4 vCPUs (AMD EPYC).", "r²SCAN+rVV10 single point, 2 runs (42 atoms, 24 k-points, spin-polarised): 8 to 10 s each on 16 vCPUs (AMD EPYC).", "r²SCAN+rVV10 relaxation, 4 runs (42 atoms): from 8 s (18 k-points, 6 steps) to 34 s (24 k-points, 16 steps) on 16 vCPUs, summing to 76 s.", "r²SCAN+rVV10 single point with band energies, 2 runs (42 atoms, 24 k-points): 8 s (bands at 11 k-points) and 15 s (bands at 69 k-points) on 16 vCPUs (AMD EPYC).", "Together these used 34 vCPU-minutes."]}}